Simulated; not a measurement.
{"formula": "MnO2", "space_group": "Pnma", "property": "band gap", "method": {"name": "HSE06, without phonons or spin–orbit coupling", "program": "dft", "known_error": "In our tests on 44 magnetic insulators of 3d metals, HSE06 missed the measured gap, mostly an edge of absorption, by 0.7 eV on average, and was usually too wide."}, "notes": ["Excitations within a partly filled d shell can absorb light far below this gap.", "Coordinates of k are in the reciprocal axes of the conventional cell.", "The remaining notes are on the crystal's structure and ground state.", "r²SCAN+U can choose the wrong magnetic order, or give one to a crystal that really has none."], "structure": {"cell": {"a": 9.24, "b": 2.863, "c": 4.52}, "sites": [["Mn", "4c", 0.1347, 0.25, 0.0285], ["O", "4c", 0.28, 0.25, 0.3211], ["O", "4c", 0.4655, 0.25, 0.7145]], "relaxed_in": "r²SCAN+U (U = 1.7 eV on Mn)", "starting_structure": "a measured one from the Crystallography Open Database"}, "values": {"band_gap_eV": 3.04, "gap_type": "direct", "valence_top_at": "zone-boundary point k = (0, 0, 0.5)", "conduction_bottom_at": "zone-boundary point k = (0, 0, 0.5)", "least_direct_gap_eV": 3.04, "sizes_of_the_largest_moments_within_atomic_spheres_μB": {"Mn": 2.61}}, "measured": ["Measured on MnO2 (β): band gap 0.26 eV (thermal gap from intrinsic conduction, intrinsic conductivity vs temperature).", "Measured on MnO2 (β, P42/mnm): band gap 0.26 eV.", "Measured on MnO2 (pyrolusite, P42/mnm): band gap 0.25 eV.", "Measured on MnO2 (P42/mnm): band gap 0.26 eV (powder).", "Measured on MnO2 (rutile, P42/mnm): ordered moment 2.34 μB (for Mn, neutron scattering).", "Measured on MnO2 (P42/mnm): ordered moment 2.34 μB (for Mn)."], "ground_state": {"method": "r²SCAN+U", "program": "dft", "energy_above_hull_meV_per_atom": 0, "band_gap_eV": 1.85, "magnetic_order": "antiferromagnetic"}, "notes_on_the_results": {"notes": ["The valence bands are as high at Γ, to within 0.01 eV."]}, "run_times": {"this_property": ["HSE06 single point with band energies (12 atoms, 64 k-points, bands at 1 k-point, spin-polarised): 23 s on 16 vCPUs (AMD EPYC)."]}}